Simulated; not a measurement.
{"title": "Cl₂ breaking the Si–Si back bond of (*Si)₂SiCl₂, on Si(111), with one H on each top Si atom (after 1 HCl)", "sort": "cleavage of a back bond", "process": "chemical etching, by neutral molecules or atoms in a vacuum, with no ions, light or solvent", "equation": "(*Si)₂SiCl₂ + Cl₂(g) → (*Si)SiCl₃ + *SiCl", "notation": "A star marks an atom that is bound to the rest of the solid, a dot a dangling bond, and (g) one molecule or atom in the gas.", "surface": "Si(111), with one H on each top Si atom. On the reacting Si atom, Cl took the place of H. The surface had already been through (*Si)₃SiCl + HCl(g) → (*Si)₂SiCl₂ + *SiH. Each earlier step gave the lowest such product that a search found, whatever its barrier.", "molecules": ["Cl₂, chlorine"], "series": [{"series": "A molecule breaks one of a surface atom's bonds (the proton's relay: none; the surface: Si(111), with one H on each top Si atom; the site: 1; the bond: to *Si (a back bond); the atom's end groups: Cl₂; the atom's bonds to the solid: 2; the earlier steps: 1 × HCl)", "what_changes": "the etchant", "here": "Cl₂"}, {"series": "A molecule breaks one of a surface atom's bonds (the etchant: Cl₂; the proton's relay: none; the atom's end groups: Cl₂; the atom's bonds to the solid: 2; the earlier steps: 1 × HCl; the kind of bond: one to the solid)", "what_changes": "the surface and its site, and where an atom has unlike bonds the one that breaks", "here": "Si(111), with one H on each top Si atom; site 1; (*Si)₂SiCl₂; bond to *Si (a back bond)"}, {"series": "A molecule breaks one of a surface atom's bonds (the etchant: Cl₂; the proton's relay: none; the surface: Si(111), with one H on each top Si atom; the site: 1; the atom's end groups at first: Cl; the kind of bond: one to the solid; the earlier steps' gas: HCl)", "what_changes": "the number of earlier steps on that atom", "here": "1, (*Si)₂SiCl₂, bond to *Si (a back bond)"}, {"series": "A molecule breaks one of a surface atom's bonds (the etchant: X₂; the proton's relay: none; the surface: Si(111), with one H on each top Si atom; the site: 1; the bond: to *Si (a back bond); the atom's end groups: X₂; the atom's bonds to the solid: 2; the earlier steps: 1 × HX)", "what_changes": "the halogen X", "here": "Cl"}], "method": {"slab": "The slab was cut from the bulk crystal, with 3 bilayers and an H-capped back. The lowest bilayer and its H are held. For this record DFT relaxed all but the 27 held atoms of the slab's 74 (Si₅₄H₁₈Cl₂), in a periodic cell of 11.53 by 11.53 Å at 120° (1.15 nm²) that is 25 Å high.", "dft": "Plane-wave PAW DFT, with a cutoff of 510 eV (around which the plane waves fade out), a 2×2 mesh of k-points shifted from Γ by 0.5 and 0.5 of a step, Gaussian smearing of 0.01 eV and a dipole correction. Each gas is one molecule in a box, at the same cutoff. Structures were converged on r²SCAN+rVV10's own forces, to 0.03 eV/Å unless a doubt says otherwise, by our optimiser, in which a learned potential only chooses the next point. Each energy is then a single point with a search for lower electronic states, magnetic ones included. The values in HSE06-D3(BJ), rev-vdW-DF2, RPBE and ωB97M-V are such single points on r²SCAN+rVV10's structures, and not those methods' own minima or saddles. RPBE has no dispersion term, so can put a state that dispersion binds, as it does a large adsorbed molecule, far too high.", "search": "Paths were searched with the potential PET-MAD (PET-MAD-S 1.6, learned from r²SCAN without spin), with D3(BJ) added. From 2 choices of reacting atoms it relaxed 96 poses with the bonds half made, tried to climb from 4 of them to saddles, and drove the bonds from 26 other starts, and found 4 paths, repeats included. One of the lowest paths was then tried in DFT. A path, or another reaction altogether, may exist. Beside those counts, a second search from 22 new starts, with another learned potential, offered DFT no further path. Paths that begin after some other reaction were refused. That was so for 6 of the first search's tries, so another reaction may come first. Products with no other broken bond were also sought from every side of the bond. A further try sought open lines along which to lead the etchant to the bond, but none looked promising in PET-MAD, so DFT followed none.", "zero_point_terms": "They are harmonic, from the vibrations of 15 atoms at and around the reacting bonds, with all the others held.", "warnings": "The optimiser's points go through the program's interface for dynamics, which can warn of a trajectory's energy whenever the search jumps to an unrelated structure. A real change of electronic state at a given structure shows against its single point, and is then listed as a doubt."}, "known_errors": ["Where 17 saddles from the same search were set against experiments, mostly for small molecules on silicon and metals, r²SCAN+rVV10's energy from the gas was off by 0.38 eV on average (70% of their mean size), and too low in 16. Against seven measured activation energies of eliminations from silanes, halodisilanes and germanes in the gas, r²SCAN+rVV10 with zero-point terms was off by 0.18 eV on average (8%), and missed our mark on the changes between like reactions (0.28 eV off, or about 100% of their mean size). On those molecules ωB97M-V (7%) and CCSD(T) (5%) met our marks. The highest step of one atom's removal didn't predict the measured activation energies of eight whole etches of Si and SiO₂, and missed our mark. Three of those, all by halogens or their atoms, had a stage for which no path to a stable product was found, and the other five were off by 0.8 eV on average (about 80%).", "In a random 44 steps with a whole barrier, a harder search from another seed moved that by a mean 0.04 eV (3%), and lowered no highest saddle by over 0.05 eV, but in two it found only a barrier 0.3 or 0.5 eV (5 or 48%) higher. Of eight with a partial or stray path, it lowered one by 1.05 eV (75% of those barriers' mean). Of 11 with no barrier, it gave a saddle in one. ", "Energies are electronic ones, extrapolated to no smearing, with no zero-point, thermal or entropy terms and no spin–orbit coupling. They hold for this slab and coverage, and the slab's size wasn't varied for this case.", "A surface that earlier steps prepared may not be in its lowest form. "], "doubts": ["In this step both of the molecule's halves form new bonds. A step in which one atom is taken and the rest escapes as a radical wasn't searched, and may be easier.", "Some of these results are doubtful; see the notes after them."], "reacting_bonds": {"mechanism_searched": "The reacting Si atom gains Cl, and the Si atom from which it parts gains Cl.", "where_the_product's_search_began": "directly", "bonds_to_form": ["Si46–Cl75", "Si43–Cl76"], "bonds_to_break": ["Cl75–Cl76", "Si46–Si43"]}, "outcome": "No path for this step was found, so the barrier is unknown. The search ended thus: “The etchant had already reacted where the path began.” The product is the lowest that a separate search with the potential found, relaxed by DFT. That was the first search's, and a lower one was then found.", "values": [{"quantity": "barrier", "definition": "No path was found.", "eV": null}, {"quantity": "adsorption energy", "definition": "The energy of the adsorbed complex less that of the reactants apart. It's negative where the gas binds, before it reacts. Only places near the reacting sites were searched.", "eV": {"r²SCAN+rVV10": -0.24, "HSE06-D3(BJ)": -0.27, "rev-vdW-DF2": -0.26, "RPBE": 0.17, "ωB97M-V": -0.2}, "agreement": "The slab's 4 methods with dispersion agree on the sign, and span 0.07 eV, or 29% of r²SCAN+rVV10's value. RPBE, without dispersion, has the opposite sign to r²SCAN+rVV10.", "zero_point_term_to_add_eV": {"r²SCAN+rVV10": 0.01}}, {"quantity": "reaction energy, with further reactions", "definition": "The energy of the surface after the step less that of the reactants apart. It's negative where the step releases energy. It isn't that of the equation as written, since other bonds have changed too (in the surface after the step, Si28–Si43 parted).", "eV": {"r²SCAN+rVV10": -0.8, "HSE06-D3(BJ)": -0.65, "rev-vdW-DF2": -0.75, "RPBE": -0.12, "ωB97M-V": -0.9}, "agreement": "The slab's 4 methods with dispersion agree on the sign, and span 0.25 eV, or 31% of r²SCAN+rVV10's value. RPBE, without dispersion, has the same sign as r²SCAN+rVV10.", "zero_point_term_to_add_eV": {"r²SCAN+rVV10": 0.02}}, {"quantity": "reaction energy to the lowest product found", "definition": "The same equation's energy, to the lowest product of a separate search over sites and conformers, which a learned potential proposed and DFT relaxed. No path to that product was calculated. This case's series take this value. Its route or site: directly. In it Si45 is bonded to Cl76, Si48, Si54 and Si30; Si46 is bonded to Cl75, Cl73, Cl72 and Si43; Cl75 is bonded to Si46; Cl76 is bonded to Si45.", "eV": {"r²SCAN+rVV10": -2.08, "HSE06-D3(BJ)": -1.94, "rev-vdW-DF2": -1.87, "RPBE": -1.18, "ωB97M-V": -2.15}, "agreement": "The slab's 4 methods with dispersion agree on the sign, and span 0.28 eV, or 13% of r²SCAN+rVV10's value. RPBE, without dispersion, has the same sign as r²SCAN+rVV10."}], "states": {"about": "All of these are r²SCAN+rVV10's, unless a key names another method. An atom's number is its place in the cell, and a bonded neighbour is any atom within about 1.3 times the sum of the covalent radii, which at a saddle can be a mere contact. Energies count from the surface before the step, with any arriving gas far away. Stiff vibrations are the harmonic ones above 1300 cm⁻¹, of the atoms around the reacting bonds alone. Bader's charges are left out where their basins were doubtful, and on a slab with covalent bonds between like atoms, where their signs can mislead. Löwdin's are on another scale, and are too positive by the electrons that their orbitals miss, as their mean shows. A slab's gap and edges are those of the whole thin slab at its k-points, surface states and underside included, so they aren't the material's own. Those points omit Γ, so they can overstate even the slab's gap, and serve only to compare states. Where a molecule has no bound empty level, its LUMO is a state of its box. The dipole is the whole cell's, and is positive where its positive end is on top.", "in_order": [{"state": "the surface before the step", "is": "a minimum", "lengths_Å": {"Si46–Si43": 2.38}, "stiff_vibrations_per_cm": [2155, 2188], "bonded_neighbours_Å": {"Si43": "Si47 2.35, Si52 2.35, Si46 2.38, Si28 2.41", "Si46": "Cl73 2.09, Cl72 2.11, Si45 2.38, Si43 2.38"}, "loewdin_charges_e": {"Si43": -0.01, "Si46": 0.64, "mean of all atoms": 0.04}, "gap_eV": {"r²SCAN+rVV10": 1.48, "HSE06-D3(BJ)": 1.9}, "band_edges_from_the_vacuum_eV": {"r²SCAN+rVV10": {"highest_filled": -5.39, "lowest_empty": -3.91}, "HSE06-D3(BJ)": {"highest_filled": -5.64, "lowest_empty": -3.74}}, "dipole_e_Å": -0.2}, {"state": "the arriving gas", "is": "a molecule of Cl₂", "lengths_Å": {"Cl75–Cl76": 1.99}, "bonded_neighbours_Å": {"Cl75": "Cl76 1.99", "Cl76": "Cl75 1.99"}, "loewdin_charges_e": {"Cl75": 0.05, "Cl76": 0.05, "mean of all atoms": 0.05}, "homo_lumo_gap_eV": {"r²SCAN+rVV10": 3.47, "HSE06-D3(BJ)": 4.75}}, {"state": "the adsorbed complex", "is": "a minimum off the path, the lowest that was found with the gas whole, which may lie at another site", "energy_eV": -0.24, "lengths_Å": {"Cl75–Cl76": 2.02, "Cl76–H70": 2.23, "Cl76–Si53": 3.32}, "stiff_vibrations_per_cm": [2157, 2188], "bonded_neighbours_Å": {"Si53": "H70 1.51, Si40 2.34, Si41 2.34, Si44 2.35", "H70": "Si53 1.51", "Cl75": "Cl76 2.02", "Cl76": "Cl75 2.02"}, "loewdin_charges_e": {"Si53": 0.17, "H70": -0.06, "Cl75": 0.01, "Cl76": 0.04, "mean of all atoms": 0.04}, "gap_eV": {"r²SCAN+rVV10": 1.29, "HSE06-D3(BJ)": 1.9}, "dipole_e_Å": -0.28}, {"state": "the surface after the step", "is": "a minimum", "energy_eV": -0.8, "lengths_Å": {"Si46–Cl75": 2.2, "Si43–Cl76": 2.09, "Cl75–Cl76": 3.27, "Si46–Si43": 3.62}, "stiff_vibrations_per_cm": [2111, 2132], "bonded_neighbours_Å": {"Si43": "Cl76 2.09, Cl75 2.27, Si47 2.32, Si52 2.35", "Si46": "Cl73 2.05, Cl72 2.05, Cl75 2.20, Si45 2.40", "Cl75": "Si46 2.20, Si43 2.27", "Cl76": "Si43 2.09"}, "loewdin_charges_e": {"Si43": 0.56, "Si46": 0.83, "Cl75": -0.03, "Cl76": -0.24, "mean of all atoms": 0.04}, "gap_eV": {"r²SCAN+rVV10": 1.39, "HSE06-D3(BJ)": 1.8}, "band_edges_from_the_vacuum_eV": {"r²SCAN+rVV10": {"highest_filled": -4.95, "lowest_empty": -3.56}, "HSE06-D3(BJ)": {"highest_filled": -5.18, "lowest_empty": -3.39}}, "dipole_e_Å": 0.12, "other_bonds_since_the_reactants": "Si43–Cl75 formed, and Si28–Si43 parted"}]}, "structures": {"about": "Positions in Å of the reacting groups and the atoms that hold them, with the vacuum along +z. The minima and saddles are r²SCAN+rVV10's. The slab is periodic in its plane, so two bonded atoms may be printed a cell apart.", "the surface before the step": "Si28 1.95 5.52 11.51; Si43 1.84 5.51 13.92; Si45 3.77 2.16 13.92; Si46 3.27 4.11 15.20; Si47 1.88 7.76 14.59; Si52 -0.15 4.43 14.53; Cl72 2.06 3.41 16.77; Cl73 4.71 4.93 16.46", "the surface after the step": "Si28 1.92 5.57 11.76; Si43 1.23 6.00 15.43; Si45 3.74 2.11 13.95; Si46 3.69 3.40 15.98; Si47 1.80 8.12 14.67; Si52 -0.17 4.25 14.75; Cl72 2.26 2.87 17.35; Cl73 5.45 3.43 17.03; Cl75 3.36 5.57 16.10; Cl76 0.43 6.39 17.32"}, "notes_on_the_results": {"doubts": ["By the surface after the step, Si28–Si43 parted too. The equation doesn't show that, and the energies include it.", "In the surface after the step Cl75 bridges Si43 and Si46, which the equation doesn't show."]}, "run_times": ["r²SCAN+rVV10 relaxation, with the learned potential PET-MAD choosing the steps, 13 runs (72 to 76 atoms): 19 to 117 s each on 16 vCPUs (AMD EPYC, Intel Xeon).", "r²SCAN+rVV10 single point, with a search for lower electronic states, 16 runs (72 to 76 atoms): 42 to 113 s each on 16 vCPUs (AMD EPYC, Intel Xeon).", "search for the lowest product with the learned potential PET-MAD and D3(BJ), 2 runs (74 to 76 atoms): 100 to 173 s each on 16 vCPUs (AMD EPYC).", "r²SCAN+rVV10 relaxation of a molecule in the DFT code, with the learned potential PET-MAD choosing the steps, 2 runs (2 atoms): 10 to 11 s each on 8 vCPUs (AMD EPYC).", "r²SCAN+rVV10 single point of a molecule in the DFT code, with a search for lower electronic states, 2 runs (2 atoms): 13 to 14 s each on 8 vCPUs (AMD EPYC).", "relaxations with the learned potential PET-MAD and D3(BJ) (74 atoms): 112 s on 8 vCPUs (AMD EPYC).", "search for the step's paths with the learned potential PET-MAD and D3(BJ), 2 runs (76 atoms): 1,171 to 3,519 s each on 16 vCPUs (AMD EPYC, Intel Xeon).", "starts for a second search with the learned potential PET-MAD and D3(BJ), 2 runs (76 atoms): 135 to 262 s each on 8 vCPUs (AMD EPYC, Intel Xeon).", "searches for saddles and their ends with a learned potential, and not DFT, 2 runs (76 atoms): 22 to 51 s each on one shared H100.", "r²SCAN+rVV10 search for saddles and their ends in the DFT code, with the learned potential PET-MAD choosing the steps, 2 runs (76 atoms): 993 to 1,913 s each on 16 vCPUs (AMD EPYC, Intel Xeon).", "rev-vdW-DF2 single point of a molecule in the DFT code, with a search for lower electronic states (2 atoms): 9 s on 8 vCPUs (AMD EPYC).", "RPBE single point of a molecule in the DFT code, with a search for lower electronic states (2 atoms): 5 s on 8 vCPUs (AMD EPYC).", "HSE06-D3(BJ) single point of a molecule in the DFT code, with a search for lower electronic states (2 atoms): 9 s on 8 vCPUs (AMD EPYC).", "ωB97M-V single point of a molecule in the DFT code, with a search for lower electronic states (2 atoms): 19 s on 8 vCPUs (AMD EPYC).", "rev-vdW-DF2 single point, with a search for lower electronic states, 5 runs (74 to 76 atoms): 31 to 90 s each on 16 vCPUs (AMD EPYC, Intel Xeon).", "RPBE single point, with a search for lower electronic states, 5 runs (74 to 76 atoms): 24 to 82 s each on 16 vCPUs (AMD EPYC, Intel Xeon).", "HSE06-D3(BJ) single point, with a search for lower electronic states, 4 runs (74 to 76 atoms): 12 to 17 s each on one H200.", "ωB97M-V single point, with a search for lower electronic states, 3 runs (74 to 76 atoms): 26 to 29 s each on one H200.", "r²SCAN+rVV10 force constants by finite differences in the DFT code, 7 runs (74 to 76 atoms): 681 to 1,008 s each on 16 vCPUs (AMD EPYC 9755, Intel Xeon 6975P-C).", "r²SCAN+rVV10 force constants by finite differences in the DFT code (2 atoms): 23 s on 8 vCPUs (AMD EPYC).", "rev-vdW-DF2 single points on 3 structures in the DFT code, with a search for lower electronic states (76 atoms): 205 s on 16 vCPUs (Intel Xeon).", "RPBE single points on 3 structures in the DFT code, with a search for lower electronic states (76 atoms): 135 s on 16 vCPUs (Intel Xeon).", "HSE06-D3(BJ) single points on 3 structures in the DFT code, with a search for lower electronic states (76 atoms): 45 s on one H200.", "search for open lines to the bond with the learned potential PET-MAD and D3(BJ) (76 atoms): 388 s on 16 vCPUs (AMD EPYC).", "search for an intact product with the learned potential PET-MAD and D3(BJ) (76 atoms): 567 s on 16 vCPUs (AMD EPYC).", "HSE06-D3(BJ) single point, with a search for lower electronic states (76 atoms): 209 s on 16 vCPUs (Intel Xeon).", "ωB97M-V single point, with a search for lower electronic states (76 atoms): 1,607 s on 16 vCPUs (Intel Xeon)."]}